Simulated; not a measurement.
{"formula": "LaRu2IrB2", "space_group": "Cmmm", "property": "optical response and colour of a metal", "method": {"name": "r²SCAN", "program": "dft", "known_error": "In our tests on 21 metals, its reflectance near 633 nm missed the measured one by 4 percentage points in the median, but by 19 to 28 in copper, TiN and AuAl₂, and in an earlier test by 38 in VN."}, "notes": ["The spectrum is that of independent particles, without local fields or spin–orbit coupling. The free electrons' damping isn't calculated, but taken as 0.1 eV. The transitions between bands are smeared by 0.1 eV, and their lifetimes, which would smooth peaks and dips, are left out.", "A reflectance is a flat surface's at normal incidence, and the colour is that of its mirror reflection in daylight. They and ε are means over polarisations. The film is free-standing and has that mean ε, and the sunlight is AM1.5G. The sphere is far smaller than the wavelength, and a value for a range is a mean over photon energy. The dip is the lowest clear local minimum from 390 to 750 nm, and its place is only rough.", "r²SCAN misplaces the f levels of La, so the transitions from or to them are unreliable.", "The lowest plasmon is taken as the first energy at which ε₁ rises through zero with an ε₂ under 2, or under 5 if that zero is sharp. The strongest peak of energy loss can lie far higher. Over 8 eV ε₁ often grazes zero, so the plasmon can be many eV wide, and another zero could have counted. Its energy hasn't been tested against measurement."], "values": {"unscreened_plasma_energy_of_free_electrons_eV": 4.45, "least_unscreened_plasma_energy_over_polarisations_eV": 3.65, "polarisation_of_plasmon_and_onset": "along c", "lowest_plasmon_eV": 13.66, "interband_onset_eV": null, "reflectance_percent": {"450 nm": 44, "550 nm": 45, "633 nm": 49, "650 nm": 48}, "permittivity_at_633_nm": {"ε1": 3.6, "ε2": 17}, "dip_in_reflectance": {"wavelength_nm": 480, "reflectance_percent": 42}, "interband_ε2": {"0.5 eV": 23, "0.75 eV": 28, "1 eV": 33, "1.25 eV": 30, "1.5 eV": 23, "2 eV": 17, "3 eV": 19, "5 eV": 9.3}, "colour_CIELAB": {"L*": 73, "a*": 4, "b*": 2, "C*": 4}, "sunlight_absorbed_by_an_opaque_piece_percent": 46, "daylight_through_a_10_nm_film_percent": 29, "width_of_hyperbolic_range_eV": 0.0, "absorption_of_a_small_sphere_in_water_um2_per_um3": {"400 to 700 nm": 12, "700 to 1350 nm": 6.0}, "mean_interband_ε2_from_800_to_2500_nm": 28}, "structure": {"cell": {"a": 5.654, "b": 9.637, "c": 2.999}, "sites": [["La", "2a", 0, 0, 0], ["Ir", "2c", 0.5, 0, 0.5], ["Ru", "4f", 0.25, 0.25, 0.5], ["B", "4i", 0, 0.3294, 0]], "relaxed_in": "r²SCAN", "starting_structure": "a guess, made by putting other elements into a structure that a learned potential had relaxed, and scaling its cell"}, "ground_state": {"method": "r²SCAN", "program": "dft", "energy_above_hull_meV_per_atom": 41, "magnetic_order": "none"}, "notes_on_the_results": {"notes": ["The free electrons' plasma energy is 4.45 eV (3.7 along a, 3.7 along b and 5.7 along c). The plasmon is given for light polarised along c, where the crystal conducts best. That polarisation's ε₁ first rises through zero at 1.28 eV, but with an ε₂ of 12 that is too damped to count as a plasmon. The lowest zero that is sharp, or has little loss, is the plasmon at 13.66 eV.", "Up to 8 eV, the mean ε₂ of the transitions between bands has local peaks of 33 at 1.0 eV and 19 at 3.2 eV. For light polarised along c, the ε₂ of the transitions between bands is already over 1 at 0.3 eV, the lowest energy that is looked at, so no onset is given. A clear window, in which it stays under 1 just above the plasmon, is looked for only where the plasmon lies under 5 eV.", "At 633 nm, by axis, ε is −0.32 + 22i along a, 0.71 + 18i along b and 10 + 12i along c. Depending on the polarisation, it reflects 55% along a, 51% along b and 40% along c, a contrast of 15 points.", "The absorption of a small sphere of it in water has no strong, clear peak between 0.5 and 5 eV, but rises to 52 μm² per μm³ by 5 eV. The sphere's plasmon needs ε₁ near −3.5 and a small ε₂.", "From 4.87 eV to 5.68 eV, ε₁ is negative for one polarisation and positive for another, and that is the widest of several such stretches. But to count as hyperbolic it has to be larger in size than ε₂ in both, and no such range is 0.05 eV wide. Within that stretch it comes nearest at 5.25 eV, where ε is −0.82 + 8.0i along a, −0.19 + 8.7i along b and 0.97 + 9.8i along c."]}, "run_times": {"this_property": ["r²SCAN single point with independent-particle optics (6 atoms, 768 k-points, 88 bands, k·p interpolation between the k-points): 80 s on 4 vCPUs (AMD EPYC)."]}}